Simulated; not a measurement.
{"formula": "V3Si", "space_group": "Pm-3n", "property": "pair of antisites", "of": {"defect": "Si and V on each other's sites", "charge": 0}, "method": {"name": "r²SCAN supercell, relaxed in a fixed cell", "program": "dft", "known_error": "It wasn't checked against measurement; in seven tests a larger cell changed it by up to 0.34 eV, and may change it by more where the two atoms aren't neighbours or leave their sites."}, "notes": ["Two nearby atoms of unlike elements, from among Si and V, were exchanged in a ferromagnetic supercell of 64 atoms that repeats every 9.4 Å, and all atoms were relaxed in the fixed cell."], "caution": "Some of these results are doubtful; see the notes after them.", "structure": {"cell": {"a": 4.677}, "sites": [["V", "6c", 0.25, 0, 0.5], ["Si", "2a", 0, 0, 0]], "relaxed_in": "r²SCAN", "starting_structure": "a measured one from the Crystallography Open Database"}, "values": {"energy_to_exchange_two_nearby_atoms_eV": 1.49}, "ground_state": {"method": "r²SCAN", "program": "dft", "energy_above_hull_meV_per_atom": 0, "magnetic_order": "ferromagnetic", "kind_of_order_is_decided_in_this_method": false}, "notes_on_the_results": {"notes": ["The pair is Si–V (2.61 Å), whose exchange takes 1.49 eV.", "The mean distance to the atoms that were nearest to each site goes from 2.61 to 2.62 Å with V on Si's site (11 V and 1 Si) and from 2.52 to 2.59 Å with Si on V's site (3 V and 3 Si, which end at 2.40 to 2.76 Å).", "It changes the crystal's net moment by −8.83 μB. The supercell loses most of its net moment, so a lone defect's effect on the moment may be very different.", "A learned potential (PET-OMat) gave DFT its first guess, and found no other low minimum by pushing the atoms around this pair, leaving aside any in which it goes back.", "The remaining notes are on the crystal's structure and ground state.", "The magnetic order is undecided, since the lowest states are too close to rank with confidence. DFT often gives a metal weak moments that the real one lacks, so this one's may not be real."]}, "run_times": {"this_property": ["The learned potential PET-OMat, relaxations of a supercell with an antisite pair (64 atoms, 1 defect position): 16 s on 16 vCPUs (AMD EPYC).", "r²SCAN relaxation in a fixed cell, 3 runs (64 atoms, 3×3×3 k-mesh, spin-polarised): from 2.4 min (4 steps) to 3.3 min (5 steps) on 16 vCPUs, summing to 8.7 min.", "r²SCAN single point, 5 runs (64 atoms): from 1.8 min (3×3×3 k-mesh, spin-polarised) to 6.0 min (256 k-points) on 16 vCPUs (AMD EPYC), summing to 14 min.", "r²SCAN single point, 2 runs (8 atoms, spin-polarised): 5 s (6×6×6 k-mesh) and 15 s (2,048 k-points) on 4 vCPUs (AMD EPYC).", "Together these used 6.1 vCPU-hours.", "Its runs, timed or not, include those on the perfect crystal."]}}